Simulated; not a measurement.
{"series": "Al(N(CH3)2)(EtCp)* → Al(EtCp)* + N(CH3)2* (EtCp is ethylcyclopentadienyl, C7H9), on the clean faces of conductors", "what_changes": "the face", "about": "These values are gathered from the members' own records, and the series may have further members that aren't given here. A pair of members is compared in the methods that have both. The methods disagree on it if two put it in opposite orders, each by more than any stated margin, and it's otherwise too close to tell if one is within that margin. Signs are counted likewise. A percentage is null where the mean size is within the margin. Agreement between methods doesn't show that they're right.", "quantities": [{"quantity": "the reaction's energy, in eV", "methods_and_checks": ["Plane-wave PAW DFT. rev-vdW-DF2 made the structures and vibrations, from starts that learned potentials proposed, and r²SCAN+rVV10, optB88-vdW and RPBE are single points on those structures. optB88-vdW is close kin to rev-vdW-DF2, so their agreement shows little, and RPBE has no dispersion, so it binds large fragments too weakly. A star marks what is adsorbed. Each fragment is alone in its cell on a clean face, where a film that grows is crowded and rough. Energies are electronic, with no zero-point energy unless they say so. Against 9 binding energies of H, O and small molecules on Ru, Rh and Ir, derived from measurements, the mean absolute error was 0.33 eV (29% of the mean size) in rev-vdW-DF2, 0.49 (43%) in r²SCAN+rVV10, 0.33 (29%) in optB88-vdW and 0.29 (25%) in RPBE. In rev-vdW-DF2, all of them were too strong. RPBE's error is mostly that of NH₃ and two alkanes, which it binds too weakly or not at all. In rev-vdW-DF2, 7 differences between them of over 0.2 eV (0.61 on average) were 25% off, and 100% had the right sign. So rev-vdW-DF2 missed our pass mark (0.2 eV and 25%, with differences under 50% off and 85% right in sign). Trends between faces are barely tested. No measured case had a halogen, a precursor or a large ligand, or was on Mo or a compound. In all 26 whole reactions that were checked against tabulated enthalpies (of metal halides, carbonyls and RuO₄), all four methods put the way from the gaseous precursor to the film too far uphill, by a mean 1.6 to 1.9 eV a molecule (47% to 57% of the mean size). Their spread doesn't show this error, and how it's shared among the steps is unknown."], "members": [{"member": "CoAl(110)", "note": "Al(N(CH3)2)(EtCp)* had the program's warning on its electronic state: unconfirmed nonmagnetic state. Al(N(CH3)2)(EtCp)* has a ring that lies on the slab, and holds its Al by only one carbon, so it's well on the way to splitting.", "rev-vdW-DF2": 0.27, "r²SCAN+rVV10": 0.29, "optB88-vdW": 0.14, "RPBE": -0.06}, {"member": "IrAl(110)", "note": "Al(N(CH3)2)(EtCp)* has a ring that lies on the slab, and holds its Al by only one carbon, so it's well on the way to splitting.", "rev-vdW-DF2": 0.32, "r²SCAN+rVV10": 0.4, "optB88-vdW": 0.15, "RPBE": 0.01}, {"member": "NiAl(100)", "note": "Al(N(CH3)2)(EtCp)* has a ring that lies on the slab, and holds its Al by only one carbon, so it's well on the way to splitting. Al(EtCp)* has a ring that lies on the slab, and holds its Al by only one carbon, so it's well on the way to splitting.", "rev-vdW-DF2": 0.15, "r²SCAN+rVV10": 0.26, "optB88-vdW": 0.15, "RPBE": 0.03}, {"member": "NiAl(110)", "rev-vdW-DF2": 0.38, "r²SCAN+rVV10": 0.34, "optB88-vdW": 0.43, "RPBE": 0.18}, {"member": "Ni₂Al₃(10-11)", "rev-vdW-DF2": -0.05, "r²SCAN+rVV10": 0.0, "optB88-vdW": 0.0, "RPBE": -0.68}, {"member": "RuAl(100)", "rev-vdW-DF2": 0.9, "r²SCAN+rVV10": 0.99, "optB88-vdW": 0.92, "RPBE": 0.57}, {"member": "RuAl(110)", "note": "Al(N(CH3)2)(EtCp)* has a ring that lies on the slab, and holds its Al by only one carbon, so it's well on the way to splitting.", "rev-vdW-DF2": 0.47, "r²SCAN+rVV10": 0.35, "optB88-vdW": 0.36, "RPBE": -0.18}], "agreement": {"margin": 0.05, "all methods but RPBE": {"on_each_member's_sign": {"agree": 6, "disagree": 0, "too_close_to_tell": 1}, "on_each_pair's_order": {"agree": 14, "disagree": 2, "too_close_to_tell": 5}}, "all methods": {"on_each_member's_sign": {"agree": 2, "disagree": 2, "too_close_to_tell": 3}, "on_each_pair's_order": {"agree": 12, "disagree": 6, "too_close_to_tell": 3}}, "r²SCAN+rVV10 against rev-vdW-DF2": {"on_each_member's_sign": {"agree": 6, "disagree": 0, "too_close_to_tell": 1}, "on_each_pair's_order": {"agree": 15, "disagree": 1, "too_close_to_tell": 5}, "mean_difference": 0.0271, "mean_absolute_difference_as_percent_of_the_mean_size": 20.1, "mean_absolute_difference_in_changes_between_members_as_percent_of_their_mean_size": 28.1}, "optB88-vdW against rev-vdW-DF2": {"on_each_member's_sign": {"agree": 6, "disagree": 0, "too_close_to_tell": 1}, "on_each_pair's_order": {"agree": 17, "disagree": 1, "too_close_to_tell": 3}, "mean_difference": -0.0414, "mean_absolute_difference_as_percent_of_the_mean_size": 20.9, "mean_absolute_difference_in_changes_between_members_as_percent_of_their_mean_size": 31.9}, "RPBE against rev-vdW-DF2": {"on_each_member's_sign": {"agree": 2, "disagree": 2, "too_close_to_tell": 3}, "on_each_pair's_order": {"agree": 14, "disagree": 5, "too_close_to_tell": 2}, "mean_difference": -0.367, "mean_absolute_difference_as_percent_of_the_mean_size": 101.2, "mean_absolute_difference_in_changes_between_members_as_percent_of_their_mean_size": 68.6}}}, {"quantity": "the barrier, as the rise from the reactants to the highest of them, the top and the products, in eV", "methods_and_checks": ["Plane-wave PAW DFT. rev-vdW-DF2 made the structures and vibrations, from starts that learned potentials proposed, and r²SCAN+rVV10, optB88-vdW and RPBE are single points on those structures. optB88-vdW is close kin to rev-vdW-DF2, so their agreement shows little, and RPBE has no dispersion, so it binds large fragments too weakly. A star marks what is adsorbed. Each fragment is alone in its cell on a clean face, where a film that grows is crowded and rough. Energies are electronic, with no zero-point energy unless they say so. Against 15 barriers of small molecules on Ru, Rh, Ir and NiAl, derived from measurements (three are those of functionals that match molecular beams, one of them RPBE), the mean absolute error was 0.41 eV (46% of the mean size) in rev-vdW-DF2, 0.50 (55%) in r²SCAN+rVV10, 0.35 (39%) in optB88-vdW and 0.16 (18%) in RPBE. On average rev-vdW-DF2 put the 7 from the gas 0.56 eV (77%) too low, the 5 splittings on the surface 0.29 eV (31%) too low and the 3 recombinations 0.28 eV (22%) too high. In rev-vdW-DF2, 29 differences between them of over 0.2 eV (0.87 on average) were 58% off, and 86% had the right sign. So rev-vdW-DF2 missed our pass mark (0.2 eV and 25%, with differences under 50% off and 85% right in sign). RPBE met it. Trends between faces are barely tested. No measured case had a halogen, a precursor or a large ligand, or was on Mo or a silicide. In all 26 whole reactions that were checked against tabulated enthalpies (of metal halides, carbonyls and RuO₄), all four methods put the way from the gaseous precursor to the film too far uphill, by a mean 1.6 to 1.9 eV a molecule (47% to 57% of the mean size). Their spread doesn't show this error, and how it's shared among the steps is unknown."], "members": [{"member": "CoAl(110)", "note": "Al(N(CH3)2)(EtCp)* had the program's warning on its electronic state: unconfirmed nonmagnetic state. Al(N(CH3)2)(EtCp)* has a ring that lies on the slab, and holds its Al by only one carbon, so it's well on the way to splitting.", "rev-vdW-DF2": 1.06, "r²SCAN+rVV10": 1.23, "optB88-vdW": 0.87, "RPBE": 0.85}, {"member": "IrAl(110)", "note": "Al(N(CH3)2)(EtCp)* has a ring that lies on the slab, and holds its Al by only one carbon, so it's well on the way to splitting. ", "rev-vdW-DF2": 1.06, "r²SCAN+rVV10": 1.27, "optB88-vdW": 0.81, "RPBE": 0.86}, {"member": "NiAl(100)", "note": "Al(N(CH3)2)(EtCp)* has a ring that lies on the slab, and holds its Al by only one carbon, so it's well on the way to splitting. Al(EtCp)* has a ring that lies on the slab, and holds its Al by only one carbon, so it's well on the way to splitting.", "rev-vdW-DF2": 1.05, "r²SCAN+rVV10": 1.1, "optB88-vdW": 1.08, "RPBE": 1.03}, {"member": "NiAl(110)", "rev-vdW-DF2": 0.69, "r²SCAN+rVV10": 0.73, "optB88-vdW": 0.7, "RPBE": 0.58}, {"member": "Ni₂Al₃(10-11)", "rev-vdW-DF2": 0.72, "r²SCAN+rVV10": 0.78, "optB88-vdW": 0.74, "RPBE": 0.61}, {"member": "RuAl(100)", "rev-vdW-DF2": 0.94, "r²SCAN+rVV10": 1.21, "optB88-vdW": 0.92, "RPBE": 0.57}, {"member": "RuAl(110)", "note": "Al(N(CH3)2)(EtCp)* has a ring that lies on the slab, and holds its Al by only one carbon, so it's well on the way to splitting.", "rev-vdW-DF2": 0.96, "r²SCAN+rVV10": 0.89, "optB88-vdW": 0.9, "RPBE": 0.72}], "agreement": {"margin": 0.05, "all methods but RPBE": {"on_each_member's_sign": {"agree": 7, "disagree": 0}, "on_each_pair's_order": {"agree": 11, "disagree": 5, "too_close_to_tell": 5}}, "all methods": {"on_each_member's_sign": {"agree": 7, "disagree": 0}, "on_each_pair's_order": {"agree": 9, "disagree": 6, "too_close_to_tell": 6}}, "r²SCAN+rVV10 against rev-vdW-DF2": {"on_each_member's_sign": {"agree": 7, "disagree": 0}, "on_each_pair's_order": {"agree": 14, "disagree": 1, "too_close_to_tell": 6}, "mean_difference": 0.104, "mean_absolute_difference_as_percent_of_the_mean_size": 13.4, "mean_absolute_difference_in_changes_between_members_as_percent_of_their_mean_size": 77.9}, "optB88-vdW against rev-vdW-DF2": {"on_each_member's_sign": {"agree": 7, "disagree": 0}, "on_each_pair's_order": {"agree": 12, "disagree": 2, "too_close_to_tell": 7}, "mean_difference": -0.0657, "mean_absolute_difference_as_percent_of_the_mean_size": 9.0, "mean_absolute_difference_in_changes_between_members_as_percent_of_their_mean_size": 70.0}, "RPBE against rev-vdW-DF2": {"on_each_member's_sign": {"agree": 7, "disagree": 0}, "on_each_pair's_order": {"agree": 14, "disagree": 0, "too_close_to_tell": 7}, "mean_difference": -0.18, "mean_absolute_difference_as_percent_of_the_mean_size": 19.4, "mean_absolute_difference_in_changes_between_members_as_percent_of_their_mean_size": 74.2}}}]}